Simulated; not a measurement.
{"formula": "AmCd3P3", "space_group": "P6_3/mmc", "property": "altermagnetism and spin splitting", "method": {"name": "r²SCAN", "program": "dft", "known_error": "Its classing of a given order agreed with a second analysis for all 137 antiferromagnets in our tests, and r²SCAN overstated the largest splitting by 40% in the one metal that we set against photoemission (Yang et al., arXiv:2405.12575)."}, "notes": ["The remaining notes are on the crystal's structure and ground state.", "Nearly all the compounds of Am from which the hull is built are copies of like elements' compounds, so a missing competing phase is likelier than usual.", "A partly filled 5f shell has several states in r²SCAN, and a calculation can end in one that is up to 0.1 eV per atom above the lowest, with another gap and another ranking of the magnetic orders. In our tests, r²SCAN's volumes for metals with moments on americium ran from 4 to 15% too large. In our tests against measurement, r²SCAN bound trivalent americium too weakly, by about 0.8 eV for each Am atom, and tetravalent by 0.4. So it can make americium divalent where it really isn't.", "The moments on americium are the spins alone, without the orbital moment. In trivalent americium, the usual kind, the orbital moment cancels the spin, so americium may really have no moment.", "DFT can miss strong correlation in the 5f bands of americium, so the real states at the Fermi level may be quite different.", "r²SCAN can give a metal moments that are too large, or that the real one lacks, and can choose the wrong order."], "caution": "Some of these results are doubtful; see the notes after them.", "structure": {"cell": {"a": 4.274, "c": 20.751}, "sites": [["Am", "2a", 0, 0, 0], ["Cd", "2c", "1/3", "2/3", 0.25], ["Cd", "4f", "1/3", "2/3", 0.6243], ["P", "2d", "1/3", "2/3", 0.75], ["P", "4f", "1/3", "2/3", 0.0754]], "relaxed_in": "r²SCAN", "starting_structure": "a guess, made by putting other elements into another crystal's structure, with its cell estimated from like compounds, by learned potentials and a fit to DFT's volumes"}, "values": {"is_altermagnet": true, "largest_spin_moment_within_a_sphere_μB": 6.11, "wave_type": "g", "mean_splitting_in_the_top_1_eV_of_filled_states_eV": 0.004, "mean_splitting_in_the_bottom_1_eV_of_empty_states_eV": 0.004, "largest_splitting_in_those_filled_states_eV": 0.066, "largest_spin_polarisation_of_a_current_percent": 0, "is_clearly_below_other_sorts_of_order": false, "best_other_order_less_best_altermagnet_meV_per_magnetic_atom": 0.0}, "ground_state": {"method": "r²SCAN", "program": "dft", "energy_above_hull_meV_per_atom": 2, "magnetic_order": "antiferromagnetic", "kind_of_order_is_decided_in_this_method": false}, "notes_on_the_results": {"notes": ["In the calculated order, spins are parallel out to 8.55 Å, and opposed in all of the Am–Am pairs at 10.38 Å and in all at 11.22 Å. The real crystal's pattern can be another.", "It is an altermagnet, of g-wave type. No translation or inversion takes one spin's atoms to the other's, but a sixfold screw rotation does. So the two spins' bands are split, with a sign that changes across four surfaces through Γ. Of the orders that were searched, the best that isn't an altermagnet lies within 4 meV per Am of it, which is too close to rank. That compares the best order of each sort on the structure and k-points of the search's rougher runs, and so leaves out what each gains by relaxing. The two oppose about the same shares of the near pairs of spins, so a list of orders by those shares may show them as one. An order that alternates from cell to cell is no altermagnet. For each of the 3 distinct ways to double the cell, the one that is most like this order was also run, with no atom moved from this order's own relaxed structure. The lowest of those, which alternates across the (001) planes, lies within 4 meV per Am of it, which is too close to rank. The energy that is given for the best other order counts the lowest of the doubled cells too.", "The splittings leave out spin–orbit coupling, and are between each band and the same band of the other spin at its k-point. A mean splitting is over a mesh of 251 k-points that is skewed to keep off the planes where symmetry allows no splitting. The largest splitting found in the top 1 eV of the filled states is 0.066 eV, between −0.73 and −0.66 eV from the Fermi level, at a point near k = (0.22, 0.05, 0.24). Bands are paired in order of energy, which understates a splitting where they cross. By its symmetry, a current is unpolarised in every direction. Here k is in the reciprocal axes of the conventional cell.", "The remaining notes are on the crystal's structure and ground state.", "The magnetic order is undecided, since the lowest states are too close to rank with confidence."]}, "run_times": {"this_property": ["r²SCAN single point with band energies (14 atoms, 432 k-points, bands at 125 k-points, spin-polarised): 1.8 min on 16 vCPUs (Intel Xeon).", "r²SCAN single point, 4 runs (spin-polarised): from 39 s (14 atoms, 200 k-points) to 2.9 min (28 atoms, 100 k-points) on 16 vCPUs (Intel Xeon), summing to 7.0 min.", "Together these used 2.3 vCPU-hours."]}}